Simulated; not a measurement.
{"formula": "Sc6CuAl5", "space_group": "Cmmm", "property": "optical response and colour of a metal", "method": {"name": "r²SCAN", "program": "dft", "known_error": "In our tests on 21 metals, its reflectance near 633 nm missed the measured one by 4 percentage points in the median, but by 19 to 28 in copper, TiN and AuAl₂, and in an earlier test by 38 in VN."}, "notes": ["The spectrum is that of independent particles, without local fields or spin–orbit coupling. The free electrons' damping isn't calculated, but taken as 0.1 eV. The transitions between bands are smeared by 0.1 eV, and their lifetimes, which would smooth peaks and dips, are left out.", "A reflectance is a flat surface's at normal incidence, and the colour is that of its mirror reflection in daylight. They and ε are means over polarisations. The film is free-standing and has that mean ε, and the sunlight is AM1.5G. The sphere is far smaller than the wavelength, and a value for a range is a mean over photon energy.", "The lowest plasmon is taken as the first energy at which ε₁ rises through zero with an ε₂ under 2, or under 5 if that zero is sharp. The strongest peak of energy loss can lie far higher. Over 8 eV ε₁ often grazes zero, so the plasmon can be many eV wide, and another zero could have counted. Its energy hasn't been tested against measurement."], "structure": {"cell": {"a": 4.738, "b": 14.228, "c": 6.744}, "sites": [["Sc", "4k", 0, 0, 0.2424], ["Sc", "8n", 0, 0.3373, 0.2461], ["Cu", "2b", 0.5, 0, 0], ["Al", "2c", 0.5, 0, 0.5], ["Al", "4i", 0, 0.168, 0], ["Al", "4j", 0, 0.169, 0.5]], "relaxed_in": "r²SCAN", "starting_structure": "a calculated one from the Alexandria database"}, "values": {"unscreened_plasma_energy_of_free_electrons_eV": 3.14, "least_unscreened_plasma_energy_over_polarisations_eV": 3.01, "polarisation_of_plasmon_and_onset": "none, as they are those of the mean ε", "lowest_plasmon_eV": 14.28, "interband_onset_eV": null, "reflectance_percent": {"450 nm": 51, "550 nm": 57, "633 nm": 58, "650 nm": 59}, "permittivity_at_633_nm": {"ε1": -0.29, "ε2": 27}, "interband_ε2": {"0.5 eV": 19, "0.75 eV": 12, "1 eV": 16, "1.25 eV": 23, "1.5 eV": 29, "2 eV": 26, "3 eV": 13, "5 eV": 6.9}, "plasmonic_quality_−ε1/ε2_at_633_nm": 0.01, "colour_CIELAB": {"L*": 80, "a*": 0, "b*": 5, "C*": 5}, "sunlight_absorbed_by_an_opaque_piece_percent": 46, "daylight_through_a_10_nm_film_percent": 21, "width_of_hyperbolic_range_eV": 0.0, "absorption_of_a_small_sphere_in_water_um2_per_um3": {"400 to 700 nm": 15, "700 to 1350 nm": 3.5}, "mean_interband_ε2_from_800_to_2500_nm": 19}, "ground_state": {"method": "r²SCAN", "program": "dft", "energy_above_hull_meV_per_atom": 23, "magnetic_order": "none"}, "notes_on_the_results": {"notes": ["The free electrons' plasma energy is 3.14 eV (3.3 along a, 3.1 along b and 3.0 along c). The mean ε₁ first rises through zero at 0.69 eV, but with an ε₂ of 14 that is too damped to count as a plasmon. The lowest zero that is sharp, or has little loss, is the plasmon at 14.28 eV.", "Up to 8 eV, the mean ε₂ of the transitions between bands has local peaks of 33 at 1.7 eV and 9.8 at 6.1 eV. It is already over 1 at 0.3 eV, the lowest energy that is looked at, so no onset is given. A clear window, in which it stays under 1 just above the plasmon, is looked for only where the plasmon lies under 5 eV.", "At 633 nm, by axis, ε is 0.41 + 27i along a, −0.85 + 27i along b and −0.44 + 26i along c.", "The absorption of a small sphere of it in water has no strong, clear peak between 0.5 and 5 eV, but rises to 66 μm² per μm³ by 5 eV. The sphere's plasmon needs ε₁ near −3.5 and a small ε₂.", "From 5.28 eV to 5.88 eV, ε₁ is negative for one polarisation and positive for another, and that is the widest of several such stretches. But to count as hyperbolic it has to be larger in size than ε₂ in both, and no such range is 0.05 eV wide. Within that stretch it comes nearest at 5.82 eV, where ε is −0.58 + 8.5i along a, −0.17 + 9.3i along b and 0.66 + 9.5i along c."]}, "run_times": {"this_property": ["r²SCAN single point with independent-particle optics (12 atoms, 270 k-points, 135-point k-mesh for the optics, 148 bands, k·p interpolation between the k-points): 51 s on 4 vCPUs (AMD EPYC)."]}}